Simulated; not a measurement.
{"formula": "Mn3Ti3Sb2O16", "space_group": "P1", "property": "band gap and magnetic moments under pressure", "method": {"name": "r²SCAN+U (U = 1.7 eV on Mn and 1.4 eV on Ti), from cells of slightly less and more volume with the shape and atoms relaxed, at 0 K", "program": "dft", "known_error": "In our tests of r²SCAN on nine mostly stiff crystals without moments, the gap's dE/d ln V was on average 1.0 eV from the measured one and its dE/dP 7 meV per GPa, though a soft crystal's error per GPa can be many times that, and those tests say nothing of a magnet's slopes."}, "notes": ["The slopes leave out spin–orbit coupling, which can change them.", "The remaining notes are on the crystal's structure and ground state.", "In our tests on oxides, the gap in r²SCAN with a U missed measured ones by 0.5 eV on average, and was about as often too wide as too narrow.", "r²SCAN+U can choose the wrong magnetic order, or give one to a crystal that really has none."], "structure": {"cell": {"a": 5.854, "b": 5.935, "c": 9.24, "alpha": 90.74, "beta": 90.37, "gamma": 119.03}, "sites": [["Mn", "1a", 0, 0, 0], ["Mn", "1a", 0.1642, 0.3296, 0.4961], ["Mn", "1a", 0.5014, 0.5122, 0.0025], ["Ti", "1a", 0.1729, 0.8293, 0.5043], ["Ti", "1a", 0.5116, 0.0179, 0.0018], ["Ti", "1a", 0.6717, 0.3353, 0.5036], ["Sb", "1a", 0.0106, 0.5103, 0.7814], ["Sb", "1a", 0.6627, 0.8143, 0.2781], ["O", "1a", 0.1716, 0.8349, 0.896], ["O", "1a", 0.1829, 0.3567, 0.889], ["O", "1a", 0.2949, 0.6711, 0.6369], ["O", "1a", 0.332, 0.1684, 0.5928], ["O", "1a", 0.3363, 0.1805, 0.0938], ["O", "1a", 0.3727, 0.6849, 0.1254], ["O", "1a", 0.504, 0.4984, 0.3932], ["O", "1a", 0.5067, 0.9856, 0.3958], ["O", "1a", 0.6667, 0.8259, 0.9016], ["O", "1a", 0.6794, 0.3415, 0.8955], ["O", "1a", 0.7853, 0.6513, 0.1316], ["O", "1a", 0.8036, 0.1093, 0.1344], ["O", "1a", 0.85, 0.6416, 0.6311], ["O", "1a", 0.8591, 0.2198, 0.6332], ["O", "1a", 0.9851, 0.9649, 0.3896], ["O", "1a", 0.9992, 0.4918, 0.398]], "relaxed_in": "r²SCAN+U (U = 1.7 eV on Mn and 1.4 eV on Ti)", "starting_structure": "a calculated one from the Alexandria database"}, "values": {"gap_slope_with_pressure_meV_per_GPa": -17.5, "gap_slope_with_log_volume_eV": 2.26, "least_direct_gap_slope_with_log_volume_eV": 2.01, "log_moment_slope_with_log_volume": 0.26, "hydrostatic_bulk_modulus_GPa": 129}, "ground_state": {"method": "r²SCAN+U", "program": "dft", "energy_above_hull_meV_per_atom": 111, "band_gap_eV": 1.02, "band_gap_with_spin_orbit_eV": 1.02, "magnetic_order": "ferromagnetic"}, "notes_on_the_results": {"notes": ["With 2% less and more volume (steps of 0.02 in ln V), and the shape and atoms relaxed, in the same magnetic order, the pressure changes by +2.71 and −2.47 GPa, which is a bulk modulus of 129 GPa. Each 1% of volume changes a by 0.27%, b by 0.34% and c by 0.40%, and the angles too.", "The r²SCAN+U gap changes by −44 meV when squeezed and by +46 meV when stretched, so dE/d ln V is 2.26 eV and dE/dP is −17.5 meV per GPa.", "The least direct gap changes by −41 meV when squeezed and by +40 meV when stretched, so its dE/d ln V is 2.01 eV and its dE/dP is −15.6 meV per GPa.", "The integral of the spin density's size, which is 0.50 μB per atom, changes by −0.50% when squeezed and by +0.54% when stretched, so d ln m/d ln V is 0.26. The net moment doesn't change."]}, "run_times": {"this_property": ["r²SCAN+U relaxation in a fixed cell, 11 runs (24 atoms, 168 k-points, spin-polarised): from 4.1 min (2 steps) to 14 min (8 steps) on 16 vCPUs (Intel Xeon), summing to 84 min.", "r²SCAN+U single point with band energies, 3 runs (24 atoms, 168 k-points, bands at 98 k-points, spin-polarised): 2.6 to 4.2 min each on 16 vCPUs (Intel Xeon), summing to 10 min.", "Together these used 25 vCPU-hours."]}}